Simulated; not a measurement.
{"formula": "ZnMnAsO6", "space_group": "P-31c", "property": "lattice thermal conductivity", "of": {"temperature_K": 600}, "method": {"name": "the phonons' Boltzmann equation with three-phonon, four-phonon and isotope scattering but none by electrons or spins, and wave-like tunnelling between branches, on forces from r²SCAN+U", "program": "The DFT code, phono3py 4.13 and FourPhonon 1.3, with our own scripts for the force constants", "known_error": "In our test on six metals, against the lattice's part in published calculations that have the electrons' scattering, three came within 15% and three were about 2 to 4 times too high, and four carbides and nitrides that we checked for their high values were 4 to 9 times too high."}, "notes": ["The crystal is taken as perfectly ordered, and any mixing of its elements on one kind of site, as in a solid solution, would usually lower the conductivity, and greatly if their masses differ widely.", "The conductivity is a mean over directions, for the perfect lattice as it is at 0 K, whether or not that survives to this temperature.", "The force constants were fitted to the forces in 78 randomly displaced supercells, without the long-range forces of Born charges, which need a gap.", "The forces are those of the ferromagnetic state that was calculated, at 0 K. Heat that the spins carry is left out, and so is their scattering of phonons. That scattering would lower the lattice's part, above all where the spins are disordered.", "The strongest bonds set the cubic forces' share, which says little of a loosely held atom.", "The carriers' medians are weighted by the heat that each mode carries, and that of the free path needn't be the product of the other two. These medians follow whichever modes still carry the heat, so more scattering can raise them.", "Branches are counted from the lowest at each wavevector.", "The phonons' mesh has 405 wavevectors, and a listed mode's share of the heat is that of all its equivalent wavevectors together. The modes nearest Γ also stand for the longer waves that the mesh misses, so their shares, and those of the lowest frequencies, depend on the mesh.", "Tunnelling between branches is in the conductivity, and is left out of the shares of the heat and of the medians.", "The heat capacity and the diffusivity too are the vibrations' alone.", "The supercells' electrons are smeared by 0.2 eV, which weakens any anomaly that comes from the Fermi surface.", "Wavevectors q are in the reciprocal axes of the conventional cell.", "The remaining notes are on the crystal's structure and ground state.", "r²SCAN+U can choose the wrong magnetic order, or give one to a crystal that really has none."], "caution": "Some of these results are doubtful; see the notes after them.", "values": {"conductivity_W_per_m_K": 2.8, "conductivity_by_axis_W_per_m_K": {"a": 3.1, "b": 3.1, "c": 2.3}, "isotopically_pure_conductivity_W_per_m_K": 2.8, "conductivity_in_100_nm_grains_W_per_m_K": 2.4, "conductivity_by_axis_within_one_100_nm_grain_W_per_m_K": {"a": 2.7, "b": 2.7, "c": 1.9}, "frequency_below_which_heat_is_carried_in_100_nm_grains_cm-1": {"50%": 90, "90%": 327}, "percent_of_heat_by_the_lowest_three_branches_in_100_nm_grains": 56, "lattice_thermal_diffusivity_mm2_per_s": 0.73, "isochoric_heat_capacity_MJ_per_m3_K": 3.84, "heat_carriers": {"median_free_path_nm": 6.9, "median_speed_km_per_s": 3.3, "median_lifetime_ps": 2.3, "percent_of_heat_capacity_that_carries_half_the_heat": 0.94}, "frequency_below_which_heat_is_carried_cm-1": {"50%": 80, "90%": 275}, "percent_of_heat_by_frequency_cm-1": {"0 to 50": 19, "50 to 100": 42, "100 to 150": 19, "150 to 200": 6, "200 to 250": 3, "250 to 300": 2, "300 to 350": 2, "350 to 400": 3, "over 400": 4}, "percent_of_heat_by_branch": {"1": 12, "2": 26, "3": 24, "4": 7, "5": 8, "6": 1, "7 to 54": 22}, "modes_that_carry_the_most_heat": [{"branch": 3, "at": "q = (1/9, 0, 0)", "equivalent_wavevectors": 6, "frequency_cm-1": 67, "speed_km_per_s": 7.1, "lifetime_ps": 6.7, "percent_of_heat": 9.6}, {"branch": 2, "at": "q = (1/9, 0, 0)", "equivalent_wavevectors": 6, "frequency_cm-1": 36, "speed_km_per_s": 4.0, "lifetime_ps": 14, "percent_of_heat": 6.4}, {"branch": 3, "at": "q = (0, 0, 1/5)", "equivalent_wavevectors": 2, "frequency_cm-1": 46, "speed_km_per_s": 5.8, "lifetime_ps": 16, "percent_of_heat": 4.8}, {"branch": 2, "at": "q = (1/9, 0, 1/5)", "equivalent_wavevectors": 12, "frequency_cm-1": 42, "speed_km_per_s": 3.5, "lifetime_ps": 7.8, "percent_of_heat": 4.5}, {"branch": 3, "at": "q = (1/9, 0, 1/5)", "equivalent_wavevectors": 12, "frequency_cm-1": 75, "speed_km_per_s": 5.7, "lifetime_ps": 2.5, "percent_of_heat": 3.8}, {"branch": 2, "at": "q = (1/9, 0, 2/5)", "equivalent_wavevectors": 12, "frequency_cm-1": 63, "speed_km_per_s": 3.2, "lifetime_ps": 7.1, "percent_of_heat": 2.8}, {"branch": 5, "at": "q = (1/9, 0, 2/5)", "equivalent_wavevectors": 12, "frequency_cm-1": 100, "speed_km_per_s": 5.0, "lifetime_ps": 2.4, "percent_of_heat": 2.3}, {"branch": 1, "at": "q = (1/9, 0, 1/5)", "equivalent_wavevectors": 12, "frequency_cm-1": 41, "speed_km_per_s": 3.9, "lifetime_ps": 3.0, "percent_of_heat": 2.1}], "heat_capacity_weighted_anharmonic_linewidth_percent_of_frequency": 5.0, "cubic_forces_at_classical_thermal_displacements_percent_of_harmonic": 23, "four_phonon_percent_of_heat_carrying_phonons_scattering": 13, "tunnelling_percent_of_conductivity": 19}, "structure": {"cell": {"a": 4.853, "c": 8.722}, "sites": [["Zn", "2b", 0, 0, 0], ["Mn", "2c", "1/3", "2/3", 0.25], ["As", "2d", "2/3", "1/3", 0.25], ["O", "12i", 0.0088, 0.3633, 0.6352]], "relaxed_in": "r²SCAN+U (U = 1.7 eV on Mn)", "starting_structure": "a calculated one from the Alexandria database"}, "ground_state": {"method": "r²SCAN+U", "program": "dft", "energy_above_hull_meV_per_atom": 101, "magnetic_order": "ferromagnetic"}, "notes_on_the_results": {"notes": ["In r²SCAN+U the crystal has no gap, or one of under 0.1 eV. Heat that electrons carry, which is most of a good metal's, is left out, and so is their scattering of phonons. In our test, InAs, InSb and black phosphorus, whose calculated gaps are under 0.1 eV, came within 13% of their measured conductivities. Cu, TiC and θ-TaN came within 15% of the lattice's part in published calculations that have that scattering, but W was 4 times as high. Al was about 2 to 3.5 times as high as published even without it. TiN, HfN, TaC and NbC, which were checked for their high values, were 4 to 9 times as high as published lattice parts.", "The conductivity would be 15% higher without four-phonon scattering, and unchanged in the relaxation-time approximation.", "Our own correction for the longest sound waves, which phono3py's mesh samples poorly, gives 11% of the conductivity.", "The grains' walls are taken to scatter every phonon. The conductivity in grains includes 0.54 W/(m K) of tunnelling, which was calculated again with the walls' scattering added to the modes' widths. The values by axis within one grain include tunnelling.", "Tunnelling isn't calculated again for the mean values without four-phonon scattering and with one isotope of each element, but is held at 0.54 W/(m K).", "By the fitted force constants, the lowest optical mode at Γ is 76 cm⁻¹, moving the atoms mostly perpendicular to c, with 41% of its kinetic energy on As, 34% on O and 25% on Mn; and the lowest mode of the waves that double the cell, at A, is 50 cm⁻¹, moving the atoms mostly perpendicular to c, with 32% of its kinetic energy on O, 32% on As, 21% on Mn and 15% on Zn. A mode can be low because its atoms are heavy, so these shares needn't show which atom is held most loosely.", "At 600 K its phonons are strongly damped. Heat then also shifts their frequencies, which is left out, and can change the value by a third or more.", "A separate calculation of its harmonic spectrum, by frozen waves, found no imaginary mode at its own wavevectors.", "The remaining notes are on the crystal's structure and ground state.", "The crystal comes out as a metal with its U, which suits insulators: a U favours moments, and an order of charges or orbitals that would open a gap can be missed."]}, "run_times": {"this_property": ["Drawing of randomly displaced supercells: 2 s on 4 vCPUs (AMD EPYC).", "r²SCAN+U single point, 82 runs (spin-polarised): from 33 s (54 atoms, 3×3×3 k-mesh) to 7.6 min (90 atoms, 48 k-points) on 16 vCPUs, summing to 1.9 h.", "phono3py and FourPhonon, phonon Boltzmann transport with three-phonon scattering and randomly sampled four-phonon processes, after a fit of force constants to given forces (18 atoms, 405 three-phonon q-points): 3.7 min on 16 vCPUs (Intel Xeon).", "Together these used 32 vCPU-hours."]}}